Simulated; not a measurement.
{"formula": "KTlZrS3", "space_group": "P2_1/m", "property": "spin–orbit splittings at the band edges", "method": {"name": "r²SCAN with spin–orbit coupling", "program": "dft", "known_error": "In our tests on 11 semiconductors with no atom heavier than tellurium, r²SCAN's split-off energies were typically 5% under the measured ones (in Carrier and Wei, arXiv:cond-mat/0403409), while its gaps are usually too narrow, and its spin splittings have had only one test against measurement (Sakano et al., arXiv:1205.3005)."}, "notes": ["The bands, and so the gap, were made self-consistent with spin–orbit coupling, with no atom moved.", "The crystal has an inversion, which with time reversal keeps every level twofold, so no band's spins are split.", "Coordinates of k are in the reciprocal axes of the conventional cell.", "The remaining notes are on the crystal's structure and ground state.", "The gap in r²SCAN+rVV10 is typically 20 to 30% too narrow, by our tests."], "values": {"r²SCAN_gap_without_the_coupling_eV": 1.27, "r²SCAN_gap_with_the_coupling_eV": 1.26, "valence_top_at": "zone-boundary point k = (0.5, 0, 0)", "conduction_bottom_at": "Γ", "valence_spin_splitting_meV": 0, "valence_spin_splitting_coefficient_α_eV_Å": 0, "conduction_spin_splitting_meV": 0, "conduction_spin_splitting_coefficient_α_eV_Å": 0}, "structure": {"cell": {"a": 7.824, "b": 3.808, "c": 10.148, "beta": 96.46}, "sites": [["K", "2e", 0.2452, 0.25, 0.4729], ["Tl", "2e", 0.9502, 0.25, 0.8497], ["Zr", "2e", 0.5887, 0.25, 0.1703], ["S", "2e", 0.3161, 0.25, 0.9819], ["S", "2e", 0.5515, 0.25, 0.7073], ["S", "2e", 0.8679, 0.25, 0.3083]], "relaxed_in": "r²SCAN+rVV10", "starting_structure": "a calculated one, made by putting other elements into a structure from the Materials Project or the Crystallography Open Database and relaxing it with the learned potential PET-OMat"}, "ground_state": {"method": "r²SCAN+rVV10", "program": "dft", "energy_above_hull_meV_per_atom": 0, "magnetic_order": "none"}, "notes_on_the_results": {"notes": ["Without the coupling, neither edge is a threefold level that lies clear of the other bands, so no split-off energy is given."]}, "run_times": {"this_property": ["r²SCAN single point, 2 runs (12 atoms): 5 s (30 k-points) and 11 s (120 k-points) on 4 vCPUs.", "r²SCAN single point with band energies, 2 runs (12 atoms, 30 k-points): 8 s (bands at 10 k-points) and 23 s (bands at 86 k-points) on 4 vCPUs (Intel Xeon Platinum 8488C).", "r²SCAN+SOC single point with band energies (12 atoms, 30 k-points, with a search for the band edges over many further k-points): 17 s on 16 vCPUs (Intel Xeon).", "Together these used 7.7 vCPU-minutes."]}}